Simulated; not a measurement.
{"formula": "YMg", "space_group": "Pm-3m", "property": "relaxed structure and ground state", "method": {"name": "vdW-DF2", "program": "VASP 6.6.1", "in_general": "The crystal is relaxed with density functional theory in VASP, a plane-wave PAW code, using vdW-DF2, a nonlocal van der Waals functional, with spin. DFT starts from a learned potential's guess (PET-MAD or PET-OMat) where that lies near the starting structure, and from the starting structure too where the guess goes far. A few collinear magnetic orders are tried wherever a moment survives, and the relaxation keeps the starting symmetry unless such an order lowers it. All this is at 0 K, for perfectly ordered crystals, without zero-point energy, spin–orbit coupling or a Hubbard U. VASP gives the energies, forces and stresses, and our own optimiser moves the atoms and the cell, with the stress corrected for the finite cutoff."}, "values": {"volume_Å3_per_atom": 27.92, "density_g_per_cm3": 3.37, "formation_energy_eV_per_atom": -0.11, "band_gap_eV": 0.0, "magnetic_order": "none"}, "structure": {"cell": {"a": 3.822}, "sites": [["Y", "1a", 0, 0, 0], ["Mg", "1b", 0.5, 0.5, 0.5]], "relaxed_in": "vdW-DF2", "starting_structure": "a measured one from the Crystallography Open Database", "before_relaxation": {"space_group": "Pm-3m", "cell": {"a": 3.797}, "sites": [["Y", "1a", 0, 0, 0], ["Mg", "1b", 0.5, 0.5, 0.5]]}}, "measured": ["Measured at an unlisted temperature: a = 3.797 Å (Zanicchi et al., Journal of the Less-Common Metals 142, L31, 1988; COD 1539461). The relaxed volume is 2.0% larger."], "notes_on_the_results": {"notes": ["Relaxed YMg: space group Pm-3m, 2 atoms in the primitive cell, 27.92 Å³ per atom, 3.37 g/cm³", "Neighbours: Y has 8 Mg at 3.31 Å and 6 Y at 3.82 Å. Mg has 8 Y at 3.31 Å [cube]. The shortest Mg–Mg distance is 3.82 Å.", "Formation energy: −0.110 eV per atom, from hcp Y (space group P6_3/mmc) and hcp Mg (space group P6_3/mmc).", "Magnetism: no moments. No lower state came from starting with parallel spins.", "Band gap (vdW-DF2): none, so it is a metal. The density of states at the Fermi level, averaged over about 0.1 eV, is 1.53 per eV per atom."]}, "run_times": {"this_calculation": ["VASP, vdW-DF2 single point, 3 runs (2 atoms, light settings): from 17 s (686 k-points) to 36 s (686 k-points, spin-polarised) on 16 vCPUs, summing to 72 s.", "The learned potential PET-OMat, finite-difference Hessian to precondition DFT's relaxation, 2 runs (2 atoms): 4 to 6 s each on 4 vCPUs (AMD EPYC).", "VASP, vdW-DF2 relaxation, 2 runs (2 atoms): 49 s (686 k-points, 4 steps) and 73 s (2,048 k-points, 3 steps) on 16 vCPUs.", "VASP, vdW-DF2 single point with band energies (2 atoms, 864 k-points, bands at 85 k-points): 30 s on 16 vCPUs (AMD EPYC).", "Together these used 60 vCPU-minutes."]}}